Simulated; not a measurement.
{"formula": "C16H18BrNO4", "space_group": "P2_1", "property": "spin–orbit splittings at the band edges", "method": {"name": "r²SCAN with spin–orbit coupling", "program": "dft", "known_error": "In our tests on 11 semiconductors with no atom heavier than tellurium, r²SCAN's split-off energies were typically 5% under the measured ones (in Carrier and Wei, arXiv:cond-mat/0403409), while its gaps are usually too narrow, and its spin splittings have had only one test against measurement (Sakano et al., arXiv:1205.3005)."}, "notes": ["The bands, and so the gap, were made self-consistent with spin–orbit coupling, with no atom moved.", "Coordinates of k are in the reciprocal axes of the conventional cell.", "The remaining notes are on the crystal's structure and ground state.", "In a crystal of molecules, the gap in r²SCAN+rVV10 was typically 35 to 45% narrower than by G₀W₀ in our tests."], "values": {"r²SCAN_gap_without_the_coupling_eV": 2.49, "r²SCAN_gap_with_the_coupling_eV": 2.48, "valence_top_at": "zone-boundary point k = (0.5, 0, −0.5)", "conduction_bottom_at": "near k = (0.33, 0, 0.17)", "valence_spin_splitting_meV": 0, "valence_spin_splitting_coefficient_α_eV_Å": "under 0.05", "conduction_spin_splitting_meV": 0, "conduction_spin_splitting_coefficient_α_eV_Å": "under 0.05"}, "structure": {"cell": {"a": 7.819, "b": 5.991, "c": 16.76, "beta": 99.35}, "sites": [["C", "2a", 0.0191, 0, 0.1945], ["C", "2a", 0.025, 0.9605, 0.3433], ["C", "2a", 0.0421, 0.1332, 0.3999], ["C", "2a", 0.0812, 0.5503, 0.8915], ["C", "2a", 0.0926, 0.4823, 0.7377], ["C", "2a", 0.1008, 0.3526, 0.9492], ["C", "2a", 0.1214, 0.7656, 0.3623], ["C", "2a", 0.1396, 0.1961, 0.2121], ["C", "2a", 0.1499, 0.1125, 0.4744], ["C", "2a", 0.1982, 0.1529, 0.9206], ["C", "2a", 0.2226, 0.284, 0.7476], ["C", "2a", 0.2295, 0.7417, 0.4361], ["C", "2a", 0.2418, 0.9157, 0.4912], ["C", "2a", 0.359, 0.2246, 0.8914], ["C", "2a", 0.3698, 0.2954, 0.8166], ["C", "2a", 0.4123, 0.3424, 0.2018], ["H", "2a", 0.0279, 0.7956, 0.0425], ["H", "2a", 0.0124, 0.6803, 0.9192], ["H", "2a", 0.0296, 0.787, 0.6141], ["H", "2a", 0.0965, 0.8481, 0.1932], ["H", "2a", 0.1136, 0.6296, 0.3193], ["H", "2a", 0.1155, 0.0708, 0.8703], ["H", "2a", 0.1602, 0.2472, 0.5181], ["H", "2a", 0.1491, 0.1302, 0.7516], ["H", "2a", 0.1684, 0.4101, 1.0079], ["H", "2a", 0.1652, 0.6387, 0.7375], ["H", "2a", 0.2072, 0.6236, 0.8867], ["H", "2a", 0.2276, 0.031, 0.9691], ["H", "2a", 0.2772, 0.2755, 0.6917], ["H", "2a", 0.3032, 0.59, 0.4502], ["H", "2a", 0.3619, 0.4506, 0.1513], ["H", "2a", 0.4179, 0.4357, 0.258], ["H", "2a", 0.4931, 0.3616, 0.8056], ["H", "2a", 0.4611, 0.7779, 0.8051], ["O", "2a", 0.0924, 0.3822, 0.2274], ["O", "2a", 0.3017, 0.1501, 0.2018], ["O", "2a", 0.3434, 0.7652, 0.0687], ["O", "2a", 0.4939, 0.2422, 0.024], ["N", "2a", 0.486, 0.7461, 0.0475], ["Br", "2a", 0.3885, 0.8771, 0.5928]], "relaxed_in": "r²SCAN+rVV10", "starting_structure": "a measured one from the Crystallography Open Database"}, "ground_state": {"method": "r²SCAN+rVV10", "program": "dft", "energy_above_hull_meV_per_atom": 297, "magnetic_order": "none"}, "notes_on_the_results": {"notes": ["Without the coupling, neither edge is a threefold level that lies clear of the other bands, so no split-off energy is given.", "Spins at the valence edge: the band's two branches lie within 1 meV of each other. Near the zone-boundary point k = (0.5, 0, −0.5) they have no splitting that is linear in k, or one with a coefficient under 0.05 eV Å. The fit gives about 0.012, which is too small to be resolved here.", "Spins at the conduction edge: the band's two branches lie within 1 meV of each other. Near the zone-boundary point k = (0.5, 0, 0) they have no splitting that is linear in k, or one with a coefficient under 0.05 eV Å.", "The remaining notes are on the crystal's structure and ground state.", "Its volume ends 7% smaller than in the measured structure from which it began. The calculation leaves out thermal and zero-point expansion."]}, "run_times": {"this_property": ["r²SCAN single point, 2 runs (80 atoms): 9 s (12 k-points) and 76 s (60 k-points) on 16 vCPUs.", "r²SCAN single point with band energies, 3 runs (80 atoms, 12 k-points): from 15 s (bands at 11 k-points) to 33 s (bands at 42 k-points) on 16 vCPUs (AMD EPYC), summing to 70 s.", "r²SCAN+SOC single point with band energies (80 atoms, 12 k-points, with a search for the band edges over many further k-points): 3.0 min on 16 vCPUs (AMD EPYC).", "Together these used 89 vCPU-minutes."]}}